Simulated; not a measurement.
{"formula": "CePaS4", "space_group": "I4_1/amd", "property": "relaxed structure and formation energy", "method": {"name": "r²SCAN", "program": "dft", "known_error": "On compounds of Pa to Cm in our tests, with or without rVV10, it missed over 50 measured formation enthalpies by 0.07 to 0.08 eV per atom and 147 volumes by 2.2% on average. Its competing phases and elements may have used any of our builds. Put on one zero, their energies agreed within 0.13 meV per atom in nine of ten, but about one magnetic run in fifty ended in another state."}, "notes": ["A learned potential took the relaxation's first steps, and DFT finished it. No distortion of lower symmetry was looked for, except any that an order of spins or orbitals brings, so the crystal may be unstable against one.", "The hull is built from a list of measured and predicted phases of these elements, in the same method. Most of those were relaxed by a learned potential and then loosely by DFT, which in a few left the potential's cell as it was.", "In our tests the cohesive energies of Th to Cm missed by up to 1 eV per atom.", "The formation energy is relative to fcc Ce, tetragonal Pa and orthorhombic S₈.", "Our list of phases has no other structure of this formula, so none was compared.", "Few compounds of Pa have been made, so a missing competing phase is likelier than usual.", "r²SCAN leaves the 4f electron of trivalent Ce at the Fermi level, which can make an insulator a metal. A partly filled 4f shell has several states in r²SCAN, and a calculation can end in one that is up to 0.1 eV per atom above the lowest.", "Protactinium has no stable isotope, so this crystal is radioactive.", "Beside the open 4f shell of trivalent Ce, Eu or Yb, the gap in r²SCAN usually opens at the 4f levels, and was 4 to 8 times too narrow in our tests on five oxides.", "r²SCAN can choose the wrong magnetic order, or give one to a crystal that really has none.", "The moment on Ce is the spin alone, without the orbital moment, which opposes the spin and is usually larger."], "caution": "Some of these results are doubtful; see the notes after them.", "values": {"formation_energy_eV_per_atom": -2.073, "energy_above_hull_meV_per_atom": 0, "cohesive_energy_eV_per_atom": 5.77, "band_gap_eV": 0.11, "gap_is_direct": false, "least_direct_gap_eV": 0.14, "density_g_per_cm3": 5.84, "volume_Å3_per_atom": 23.68, "magnetic_order": "antiferromagnetic", "kind_of_order_is_decided_in_this_method": false, "net_moment_μB_per_formula_unit": 0.0, "dimensions_of_bonding": 3, "is_polar": false, "nearest_neighbours_Å": {"Pa–S": 2.79, "Ce–S": 2.91}, "neighbours": {"Ce": "8 S at 2.91 Å [CeS₈ cube]", "Pa": "8 S at 2.79 Å [PaS₈ cube]", "S": "2 Pa at 2.79 Å and 2 Ce at 2.91 Å"}, "lowest_mixture_of_other_formulas": [{"formula": "Ce3Pa4S14", "space_group": "C2/m", "share_of_atoms": 0.7, "formation_energy_eV_per_atom": -2.052, "structure_is_by_analogy": true}, {"formula": "Ce2PaS6", "space_group": "Immm", "share_of_atoms": 0.3, "formation_energy_eV_per_atom": -2.077, "structure_is_from": "Alexandria"}], "energy_above_that_mixture_meV_per_atom": -13}, "structure": {"origin_choice": 2, "cell": {"a": 6.599, "c": 13.05}, "sites": [["Ce", "4a", 0, 0.75, 0.125], ["Pa", "4b", 0, 0.25, 0.375], ["S", "16f", 0.2651, 0, 0]], "relaxed_in": "r²SCAN", "before_relaxation": {"source": "a guess, made by putting other elements into another crystal's structure, and relaxing or resizing it with learned potentials", "space_group": "I4_1/amd", "origin_choice": 2, "cell": {"a": 6.599, "c": 13.078}, "sites": [["Ce", "4a", 0, 0.75, 0.125], ["Pa", "4b", 0, 0.25, 0.375], ["S", "16f", 0.2645, 0, 0]]}}, "notes_on_the_results": {"notes": ["Through its 8 S, Ce shares edges with 4 Ce and 8 Pa. Through its 8 S, Pa shares edges with 8 Ce and 4 Pa.", "The relaxed crystal is itself among the listed phases, one built by analogy with a form of CeThS₄.", "The magnetic order is undecided, since the states that were compared may fill their orbitals differently.", "Its gap is called direct or indirect in the zone of the magnetic cell, which is twice as large as the crystal's primitive cell and folds its bands. Spin–orbit coupling, which is left out, splits the 5f bands of protactinium, and may change the band gap markedly.", "Its bands and formation energy have no values with spin–orbit coupling, since the further runs for that didn't find the crystal's gap again, even without the coupling. In r²SCAN their gaps are 0.08 eV with it and none without it, on their own k-mesh."]}, "run_times": {"relaxation_and_ground_state": ["The learned potential PET-MAD, first guess at the structure, which DFT may not use (12 atoms): 12 s on 4 vCPUs (Intel Xeon).", "r²SCAN single point, 9 runs (12 atoms): from 35 s (147 k-points, light settings) to 3.4 min (147 k-points, spin-polarised, light settings) on 4 vCPUs (Intel Xeon), summing to 15 min.", "r²SCAN single point, 11 runs (spin-polarised): from 37 s (24 atoms, 64 k-points, light settings) to 4.2 min (24 atoms, 192 k-points) on 16 vCPUs, summing to 16 min.", "r²SCAN relaxation, 2 runs (spin-polarised): 84 s (12 atoms, 147 k-points, 6 steps) and 2.9 min (24 atoms, 50 k-points, 5 steps) on 16 vCPUs.", "r²SCAN single point (24 atoms, 64 k-points, spin-polarised, light settings): 15 s on 16 vCPUs (AMD EPYC).", "r²SCAN single point with band energies, 3 runs (24 atoms, spin-polarised): from 46 s (24 k-points, bands at 9 k-points) to 3.5 min (192 k-points, bands at 90 k-points) on 16 vCPUs (AMD EPYC), summing to 7.7 min.", "r²SCAN+SOC single point with band energies, 2 runs (24 atoms, 24 k-points): 14 min (bands at 9 k-points) and 50 min (with a search for the band edges over many further k-points) on 16 vCPUs (AMD EPYC).", "Together these used 26 vCPU-hours."]}}